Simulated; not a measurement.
{"formula": "Cu2GeSe3", "space_group": "Cc", "property": "Seebeck coefficient against doping and temperature", "of": {"carriers": "holes"}, "method": {"name": "Boltzmann equation at a constant relaxation time, on r²SCAN's bands with spin–orbit coupling", "program": "The DFT code and BoltzTraP2 26.3.1", "known_error": "In our tests on six undoped semimetals at 300 K, it had the wrong sign in four, and missed the measured coefficients by 9 to 177 μV/K. In later tests with the DFT code on ScAs and WSi₂, whose bands overlap by over 1 eV, it had the right signs, and missed their small coefficients by up to 7 μV/K. In our tests on 18 doped crystals with gaps under 1 eV in r²SCAN, it missed 76 measured coefficients by 24 μV/K in the median, and nine in ten by under 100."}, "notes": ["BoltzTraP2 interpolated the bands from 523 k-points that symmetry leaves distinct, and misses further points near the edges by about 2 meV.", "The undoped values hang on the gap, and the coefficient above all on the assumption that electrons and holes have the same relaxation time.", "Each mass is that of one parabolic band with as many holes and the same conductivity or Seebeck coefficient. Those are of the holes alone, and count the undoped crystal's own among them.", "The values without an axis are for grains of all orientations side by side. In so low a symmetry the axes are the conductivity's principal ones, which are found anew at each doping and temperature.", "While one sign of carrier conducts, the coefficient depends on how the relaxation time changes with energy, and not on its length. The second set of values has scattering in proportion to the density of states, which in doped crystals missed measurements by more, nearly always falling short, and sometimes had the wrong sign.", "Doping only moves the Fermi level in the static crystal's bands, which is crude at 10²¹ per cm³. Phonon drag and polarons are left out, and whether the crystal can be so doped or so heated isn't calculated.", "The remaining notes are on the crystal's structure and ground state.", "r²SCAN puts Cu's and Ag's filled d levels too high, so such a compound's gap is typically 0.6 to 1.1 eV too narrow, and can close."], "caution": "Some of these results are doubtful; see the notes after them.", "values": {"net_doping_per_cm3": [1e+18, 1e+19, 1e+20, 1e+21], "seebeck_coefficient_microvolt_per_K": {"300 K": [-5, 205, 140, 56], "600 K": [-35, 14, 196, 100], "900 K": [-24, -10, 110, 131]}, "seebeck_coefficient_with_scattering_by_density_of_states_microvolt_per_K": {"300 K": [-111, -94, 38, 24], "600 K": [-59, -65, -42, 33], "900 K": [-44, -46, -49, 25]}, "seebeck_coefficient_by_axis_microvolt_per_K": {"best conducting": {"300 K": [54, 223, 131, 45], "600 K": [14, 64, 191, 84], "900 K": [-4, 11, 125, 114]}, "second": {"300 K": [-72, 174, 148, 71], "600 K": [-107, -68, 200, 123], "900 K": [-47, -37, 83, 154]}, "third": {"300 K": [-122, 143, 181, 71], "600 K": [-80, -35, 209, 120], "900 K": [-46, -33, 98, 149]}}, "conductivity_over_relaxation_time_1e18_per_ohm_m_s": {"300 K": [0.51, 0.76, 5.1, 35], "600 K": [2.5, 2.4, 4.7, 33], "900 K": [6.0, 6.0, 6.6, 30]}, "conductivity_over_relaxation_time_by_axis_1e18_per_ohm_m_s": {"best conducting": {"300 K": [0.93, 1.7, 11, 62], "600 K": [4.1, 4.1, 9.4, 56], "900 K": [9.7, 9.7, 11, 49]}, "second": {"300 K": [0.3, 0.35, 2.2, 23], "600 K": [1.8, 1.6, 2.4, 22], "900 K": [4.5, 4.4, 4.4, 21]}, "third": {"300 K": [0.29, 0.28, 1.8, 20], "600 K": [1.6, 1.5, 2.4, 20], "900 K": [3.9, 3.8, 3.9, 19]}}, "undoped_seebeck_coefficient_microvolt_per_K": {"300 K": -46, "600 K": -40, "900 K": -25}, "undoped_seebeck_coefficient_with_scattering_by_density_of_states_microvolt_per_K": {"300 K": -103, "600 K": -58, "900 K": -44}, "undoped_seebeck_coefficient_by_axis_microvolt_per_K": {"best conducting": {"300 K": 10, "600 K": 8, "900 K": -6}, "second": {"300 K": -148, "600 K": -111, "900 K": -48}, "third": {"300 K": -105, "600 K": -84, "900 K": -47}}, "undoped_conductivity_over_relaxation_time_1e18_per_ohm_m_s": {"300 K": 0.53, "600 K": 2.5, "900 K": 6.0}, "undoped_conductivity_over_relaxation_time_by_axis_1e18_per_ohm_m_s": {"best conducting": {"300 K": 0.94, "600 K": 4.1, "900 K": 9.7}, "second": {"300 K": 0.33, "600 K": 1.8, "900 K": 4.5}, "third": {"300 K": 0.33, "600 K": 1.6, "900 K": 3.9}}, "undoped_carriers_of_each_sign_per_cm3": {"300 K": 2.2e+18, "600 K": 1.8e+19, "900 K": 6.3e+19}, "fermi_level_below_the_valence_band_top_eV": {"300 K": [-0.05, -0.01, 0.07, 0.23], "600 K": [-0.07, -0.06, 0.02, 0.21], "900 K": [-0.09, -0.08, -0.03, 0.18]}, "conductivity_mass_in_electron_masses": {"300 K": [0.43, 0.45, 0.56, 0.8], "600 K": [0.62, 0.62, 0.66, 0.86], "900 K": [0.77, 0.77, 0.79, 0.96]}, "seebeck_mass_in_electron_masses": {"300 K": [0.89, 0.93, 1.2, 1.9], "600 K": [1.4, 1.4, 1.5, 1.8], "900 K": [1.6, 1.6, 1.6, 1.7]}, "highest_power_factor_over_relaxation_time_1e10_W_per_m_K2_s": {"300 K": 12, "600 K": 34, "900 K": 51}, "doping_at_that_power_factor_per_cm3": {"300 K": 6e+20, "600 K": 7e+20, "900 K": 9e+20}, "seebeck_coefficient_at_that_power_factor_microvolt_per_K": {"300 K": 72, "600 K": 122, "900 K": 135}, "with_a_coefficient_of_at_least_100_microvolt_per_K": {"highest_power_factor_over_relaxation_time_1e10_W_per_m_K2_s": {"300 K": 11}, "doping_at_that_power_factor_per_cm3": {"300 K": 2e+20}, "seebeck_coefficient_at_that_power_factor_microvolt_per_K": {"300 K": 101}}, "gap_of_these_bands_eV": 0.04}, "structure": {"cell": {"a": 6.784, "b": 11.822, "c": 6.826, "beta": 109.16}, "sites": [["Cu", "4a", 0, 0.0842, 0], ["Cu", "4a", 0.0117, 0.2521, 0.5025], ["Ge", "4a", 0.0228, 0.4129, 0.0196], ["Se", "4a", 0.3798, 0.0847, 0.1314], ["Se", "4a", 0.3851, 0.2498, 0.6321], ["Se", "4a", 0.3931, 0.4151, 0.1281]], "relaxed_in": "r²SCAN", "starting_structure": "a measured one from the Crystallography Open Database"}, "ground_state": {"method": "r²SCAN", "program": "dft", "energy_above_hull_meV_per_atom": 12, "magnetic_order": "none"}, "notes_on_the_results": {"notes": ["The undoped crystal's own electrons and holes change the coefficient by 10 μV/K or more up to 10¹⁹ per cm³ at 300 K, up to 10²⁰ at 600 K and up to 10²⁰ at 900 K, and the second set's often at heavier doping and lower temperature too. Those values, of which some even have their sign reversed, hang on the gap, and on giving electrons and holes the same relaxation time. r²SCAN usually makes a gap too narrow. HSE06 gives these bands a gap of 0.42 eV.", "The bands have a gap of 0.04 eV, against a gap of 0.07 eV without spin–orbit coupling. A narrow gap or an overlap can change much with the method, and these results with it.", "Within 0.3 eV of their top, the valence bands have maxima at a point near k = (0.07, 0.07, −0.02) (one valley, with one spin), at a point near k = (0, 0.14, 0) (one valley, with one spin, 0.04 eV lower), at a point near k = (0, 0.06, 0) (2 valleys, with one spin, 0.14 eV lower), at a point near k = (0, 0.11, 0) (2 valleys, with one spin, 0.17 eV lower) and further off at other points. Here k is in the reciprocal axes of the conventional cell. Valleys with a barrier of under 15 meV between them count as one. Where the coupling parts the spins, a valley that is named for a point may lie beside it.", "The highest power factor is sought among the dopings of 10¹⁷ to 10²¹ per cm³ that give the coefficient the carriers' own sign, and leave the Fermi level within 0.5 eV of the gap. At 300 K its coefficient is under 100 μV/K in size, so the carriers' own conduction of heat would leave a poor thermoelectric."]}, "run_times": {"this_property": ["r²SCAN+SOC single point with band energies, 6 runs (12 atoms, 6×6×6 k-mesh): from 90 s (bands at 55 k-points) to 2.5 min (bands at 127 k-points) on 16 vCPUs (AMD EPYC), summing to 12 min.", "BoltzTraP2, band interpolation and Boltzmann transport (12 atoms, 14 bands, 523 irreducible k-points): 33 s on 4 vCPUs (AMD EPYC).", "BoltzTraP2, band interpolation and search for valleys (12 atoms, 14 bands, 523 irreducible k-points): 27 s on 4 vCPUs (AMD EPYC).", "Together these used 3.3 vCPU-hours."]}}